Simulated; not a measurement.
{"formula": "Rb2PtCl6", "space_group": "Fm-3m", "property": "electronic permittivity and Born charges", "method": {"name": "HSE06 perturbation theory, with the ions held, on the structure from r²SCAN+rVV10", "program": "dft", "known_error": "In our tests of HSE06 on 19 crystals without moments, the electronic permittivity was typically 2% from the measured one, and at worst 35% too low."}, "notes": ["The indices and the reflectance, at normal incidence, hold well below the gap and above the vibrations, and the polarisability is by Clausius and Mossotti's relation.", "Tensors have x along a and y in the plane of a and b, and a Born tensor is that of the atom at its site's listed position, with a row for each direction of the field.", "The structure's stability wasn't tested in HSE06.", "The values leave out spin–orbit coupling.", "The remaining notes are on the crystal's structure and ground state.", "In our tests on compounds of Rh, Ir, Pd, Pt or Au with oxygen or a halogen, the gap in r²SCAN+rVV10 was typically 30 to 50% narrower than HSE06's, which may itself be too wide.", "With spin–orbit coupling a gap in r²SCAN+rVV10 is usually too narrow, so it needn't be nearer the real one than the gap without."], "values": {"electronic_permittivity": 3.17, "refractive_index": 1.78, "principal_refractive_indices": [1.781, 1.781, 1.781], "birefringence": 0.0, "reflectance_below_the_gap": 0.079, "electronic_polarisability_Å3_per_formula_unit": 23.8, "electronic_permittivity_tensor": [[3.17, 0, 0], [0, 3.17, 0], [0, 0, 3.17]], "born_charges_e": [{"site": "Rb", "mean": 1.26}, {"site": "Pt", "mean": 1.59}, {"site": "Cl", "mean": -0.68, "tensor": [[-1.4, 0, 0], [0, -0.32, 0], [0, 0, -0.32]]}]}, "structure": {"cell": {"a": 9.824}, "sites": [["Rb", "8c", 0.25, 0.25, 0.25], ["Pt", "4a", 0, 0, 0], ["Cl", "24e", 0.2374, 0, 0]], "relaxed_in": "r²SCAN+rVV10", "starting_structure": "a measured one from the Crystallography Open Database"}, "measured": ["The measured refractive index is 1.817, on a powder (Swanson et al., NBS Circular 539, 1955).", "An index that is measured with visible or near-infrared light lies above its long-wavelength limit, and the more so the nearer the light is to the gap."], "ground_state": {"method": "r²SCAN+rVV10", "program": "dft", "energy_above_hull_meV_per_atom": 0, "magnetic_order": "none"}, "run_times": {"this_property": ["HSE06 single point (9 atoms, 16 k-points): 8 s on 16 vCPUs (AMD EPYC).", "HSE06 DFPT permittivity and Born charges with their ground state (9 atoms, 16 k-points, 32-point k-mesh for the field's response in a reduced basis, 256-point k-mesh for the sum of the electric susceptibility, 2×2×2 k-mesh for the exact exchange in that response): 6.7 min on 16 vCPUs (AMD EPYC).", "Together these used 1.8 vCPU-hours."]}}